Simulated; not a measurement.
{"formula": "LiScBr4", "space_group": "P2/m", "property": "electric field gradients and quadrupole couplings", "method": {"name": "r²SCAN+rVV10", "program": "dft", "known_error": "In our tests on 74 crystals, 83 quadrupole couplings of various elements lay typically 10% from the measured ones, and within 25% four times in five, though small ones can be far off."}, "notes": ["The gradients are for atoms at rest. Vzz is the tensor's principal value of largest size. A coupling is the size of eQVzz/h, for the isotope's tabulated quadrupole moment Q (Stone, IAEA, INDC(NDS)-0833, 2021). A site's number counts its element's sites in the structure's order.", "The remaining notes are on the crystal's structure and ground state.", "The gap of a halide in r²SCAN+rVV10 is typically 25 to 35% too narrow, by our tests."], "values": {"sites": {"Li": {"Vzz_1e21_V_per_m2": 0.057, "asymmetry": 0.05, "isotope": "7Li", "quadrupole_coupling_size_MHz": 0.055, "highest_NQR_line_MHz": 0.027}, "Sc": {"Vzz_1e21_V_per_m2": -2.88, "asymmetry": 0.13, "isotope": "45Sc", "quadrupole_coupling_size_MHz": 15.3, "highest_NQR_line_MHz": 3.28}, "Br1": {"Vzz_1e21_V_per_m2": -12.3, "asymmetry": 0.25, "Vzz_axis": "towards a neighbouring Li", "isotope": "79Br", "quadrupole_coupling_size_MHz": 91.8, "highest_NQR_line_MHz": 46.4}, "Br2": {"Vzz_1e21_V_per_m2": 8.85, "asymmetry": 0.01, "Vzz_axis": "towards a neighbouring Sc", "isotope": "79Br", "quadrupole_coupling_size_MHz": 66.0, "highest_NQR_line_MHz": 33.0}}}, "structure": {"cell": {"a": 6.649, "b": 3.854, "c": 6.211, "beta": 90.72}, "sites": [["Li", "1a", 0, 0, 0], ["Sc", "1e", 0.5, 0.5, 0], ["Br", "2m", 0.3379, 0, 0.7522], ["Br", "2n", 0.1794, 0.5, 0.2357]], "relaxed_in": "r²SCAN+rVV10", "starting_structure": "a calculated one from the Alexandria database"}, "ground_state": {"method": "r²SCAN+rVV10", "program": "dft", "energy_above_hull_meV_per_atom": 12, "magnetic_order": "none"}, "notes_on_the_results": {"notes": ["By Löwdin's projections, Br1's p orbital along the axis of Vzz holds 1.88 electrons, and the two across it 1.77 each on average; Br2's p orbital along the axis of Vzz holds 1.78 electrons, and the two across it 1.88 each on average. These counts move charge from anions to cations, so they compare only between sites with like neighbours, and to about 0.03 electron. In our tests an imbalance of under 0.2 electron followed the gradient poorly."]}, "run_times": {"this_property": ["r²SCAN+rVV10 single point with electric field gradients (6 atoms, 224 k-points): 16 s on 4 vCPUs (Intel Xeon).", "r²SCAN+rVV10 single point (6 atoms, 224 k-points): 23 s on 4 vCPUs (Intel Xeon).", "Together these used 2.6 vCPU-minutes."]}}